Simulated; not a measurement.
{"formula": "AgAuSb", "space_group": "F-43m", "property": "plasma frequency and Fermi velocity", "method": {"name": "r²SCAN", "program": "The DFT code and BoltzTraP2 26.3.1", "known_error": "In our tests on 28 metals, its plasma frequencies missed the measured ones by 13% in the median and were mostly too high, most of all in the magnets Fe and FeSn, at 1.7 and 2.6 times the measured."}, "notes": ["BoltzTraP2 interpolated the bands from 256 irreducible k-points. The sums over the Fermi surface are at 300 K, without spin–orbit coupling. The plasma frequency is Drude's, unscreened. All electrons are taken to have one mean free path λ, which isn't calculated. Correlations that make electrons heavier are left out."], "values": {"plasma_frequency_eV": 6.21, "rms_fermi_velocity_1e5_m_per_s": 10.1, "resistivity_times_mean_free_path_1e-16_ohm_m2": 13.0}, "structure": {"cell": {"a": 6.485}, "sites": [["Ag", "4a", 0, 0, 0], ["Au", "4c", 0.25, 0.25, 0.25], ["Sb", "4b", 0.5, 0.5, 0.5]], "relaxed_in": "r²SCAN", "starting_structure": "a calculated one from the Alexandria database"}, "ground_state": {"method": "r²SCAN", "program": "dft", "energy_above_hull_meV_per_atom": 49, "magnetic_order": "none"}, "notes_on_the_results": {"notes": ["On their own k-mesh, these sums have 0.33 states per eV and atom at the Fermi level."]}, "run_times": {"this_property": ["r²SCAN single point with band energies, 5 runs (3 atoms, 9×9×9 k-mesh): from 11 s (bands at 47 k-points) to 19 s (bands at 256 k-points) on 4 vCPUs, summing to 72 s.", "BoltzTraP2, band interpolation and Boltzmann transport, 3 runs (3 atoms, 3 bands): from 6 s (47 irreducible k-points) to 7 s (256 irreducible k-points) on 4 vCPUs (AMD EPYC), summing to 20 s.", "Together these used 6.1 vCPU-minutes."]}}